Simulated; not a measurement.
{"formula": "Ba2Mg4InSi3", "space_group": "P-4m2", "property": "plasma frequency and Fermi velocity", "method": {"name": "r²SCAN", "program": "The DFT code and BoltzTraP2 26.3.1", "known_error": "In our tests on 28 metals, its plasma frequencies missed the measured ones by 13% in the median and were mostly too high, most of all in the magnets Fe and FeSn, at 1.7 and 2.6 times the measured."}, "notes": ["BoltzTraP2 interpolated the bands from 3705 irreducible k-points. The sums over the Fermi surface are at 300 K, without spin–orbit coupling. The plasma frequency is Drude's, unscreened. All electrons are taken to have one mean free path λ, which isn't calculated. Correlations that make electrons heavier are left out."], "values": {"plasma_frequency_eV": 3.51, "rms_fermi_velocity_1e5_m_per_s": 6.38, "resistivity_times_mean_free_path_1e-16_ohm_m2": 31.9, "lowest_plasma_frequency_eV": 0.77, "highest_plasma_frequency_eV": 4.27, "resistivity_times_mean_free_path_along_best_axis_1e-16_ohm_m2": 22.4, "resistivity_times_mean_free_path_along_worst_axis_1e-16_ohm_m2": 210}, "structure": {"cell": {"a": 4.655, "c": 11.671}, "sites": [["Ba", "2g", 0, 0.5, 0.2427], ["Mg", "1a", 0, 0, 0], ["Mg", "1b", 0.5, 0.5, 0], ["Mg", "2g", 0, 0.5, 0.6412], ["In", "1c", 0.5, 0.5, 0.5], ["Si", "1d", 0, 0, 0.5], ["Si", "2g", 0, 0.5, 0.8703]], "relaxed_in": "r²SCAN", "starting_structure": "a calculated one from the Alexandria database"}, "ground_state": {"method": "r²SCAN", "program": "dft", "energy_above_hull_meV_per_atom": 56, "magnetic_order": "none"}, "notes_on_the_results": {"notes": ["The plasma frequency is 4.27 eV in the ab plane and 0.77 along c, with a root mean square of 3.51. On their own k-mesh, these sums have 0.29 states per eV and atom at the Fermi level.", "The resistivity times λ is 22.4 × 10⁻¹⁶ Ω m² in the ab plane and 210 along c, with a harmonic mean of 31.9."]}, "run_times": {"this_property": ["r²SCAN single point with band energies (10 atoms, 196 k-points, bands at 40 k-points): 23 s on 4 vCPUs (Intel Xeon).", "r²SCAN single point with band energies, 11 runs (10 atoms, 196 k-points): from 9 s (bands at 92 k-points) to 82 s (bands at 1,852 k-points) on 16 vCPUs (AMD EPYC), summing to 5.3 min.", "BoltzTraP2, band interpolation and Boltzmann transport, 5 runs (10 atoms): from 3 s (3 bands, 40 irreducible k-points) to 17 s (4 bands, 1,350 irreducible k-points) on 4 vCPUs (AMD EPYC), summing to 36 s.", "BoltzTraP2, band interpolation and Boltzmann transport (10 atoms, 4 bands, 3,705 irreducible k-points): 86 s on 32 vCPUs (AMD EPYC).", "Together these used 2.2 vCPU-hours."]}}